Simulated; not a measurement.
{"title": "Co dissolved in Al", "series": ["Co in elemental metals, on the host's site", "Guests in Al, on the host's site"], "method": "Plane-wave PAW DFT in our DFT code, in a neutral periodic cell of the ideal crystal, of fixed size, at 0 K, with no zero-point energy or spin–orbit coupling. The learned potential PET-MAD-S 1.6 proposed starting structures, and gives none of the values. r²SCAN relaxed them with quicker settings: a 2×2×2 k-mesh, a smearing of 0.2 eV, coarser grids, larger cores for a host's late metals, and plane waves that fade out around 390 eV. r²SCAN's energies are single points at those structures, on a 9×9×9 mesh (interpolated from a coarser one) with that cutoff at 510 eV and a search for lower electronic and magnetic states, and are extrapolated from a smearing of 0.1 eV to none. PBEsol, RPBE and optB86b-vdW gave single points on the coarse mesh, with spin only where r²SCAN has moments and with those structures stretched to each one's own lattice, and take r²SCAN's correction for the mesh.", "definitions": "A solution energy is that of putting one guest atom in the crystal, and is positive where that costs energy. The guest comes from hexagonal close-packed Co, whose atoms' moments, in μB, are 1.8 in r²SCAN, 1.6 in PBEsol, 1.6 in RPBE and 1.6 in optB86b-vdW. A removed host atom joins the host. A relaxation volume is by how much the defect would swell a free crystal, from the cell's pressure. The strain energy is roughly what that swelling would take off the solution energy, and hasn't been taken off. A route's highest saddle includes the making of any vacancy, and so is its activation energy in equilibrium, along its easiest direction. Routes and sites that aren't listed aren't compared, and may be lower.", "known_errors": "These solution energies haven't been checked against measurements. In metals, solutes' activation energies by vacancies were on average 6% off the measured ones, and their differences 74%. That misses our mark for the differences. In tests, a final mesh 1.6 times as dense moved 9 solution energies by 0.03 eV on average (0.9% of their size, and 0.06 eV at most). Cells of twice the size moved 15 solution energies by 0.05 eV on average (1.4% of their size, and 0.19 eV at most). VASP in our DFT code's place moved 9 solution energies by 0.01 eV on average (0.3% of their size, and 0.03 eV at most).", "host": {"name": "Al", "structure": "face-centred cubic", "space_group": "Fm-3m (225)", "r²SCAN lattice constants, Å": [3.995, 3.995, 3.995], "r²SCAN bulk modulus, GPa": 91, "supercell": "108 sites, at least 11.98 Å from their images"}, "sites": {"on the Al site": {"solution energy, eV": {"r²SCAN": -0.46, "PBEsol": -0.62, "RPBE": -0.64, "optB86b-vdW": -0.63}, "agreement": "r²SCAN, PBEsol, RPBE and optB86b-vdW put it from -0.64 to -0.46 eV, a spread of 39% of r²SCAN's value.", "in r²SCAN": {"guest's nearest atoms' distances, Å": {"Al": [2.74, 2.74, 2.74, 2.74, 2.74, 2.74, 2.74, 2.75, 2.75, 2.75, 2.75, 2.75]}, "guest's moment, μB": 0.49, "relaxation volume, Å³": -11.4, "those distances in the perfect crystal, Å": {"Al": [2.82, 2.82, 2.82, 2.82, 2.82, 2.82, 2.82, 2.82, 2.82, 2.82, 2.82, 2.82]}, "guest's distance from the site, Å": 0.0, "largest move of a host atom, Å": 0.08, "strain energy of the fixed cell, eV": 0.02, "atoms around the guest (x y z from it, Å)": "Al 0.00 -1.94 1.94; Al -1.94 -1.94 0.00; Al 1.94 -1.94 0.00; Al -1.94 0.00 1.94; Al 0.00 -1.94 -1.94; Al 1.94 0.00 1.94; Al -1.94 0.00 -1.94; Al 0.00 1.94 1.94; Al -1.94 1.94 0.00; Al 1.94 0.00 -1.94; Al 1.94 1.94 0.00; Al 0.00 1.94 -1.94"}}}, "compared": {"each route's highest saddle over the guest on its lowest site, eV": {"by vacancies": {"r²SCAN": 2.07, "PBEsol": 2.1, "RPBE": 1.84, "optB86b-vdW": 1.87}}}, "run_times": ["r²SCAN relaxation of the perfect supercell, in our DFT code (108 atoms): 19 s on 16 vCPUs (AMD EPYC).", "r²SCAN single points at the full cutoff, on the fine mesh with a search for lower electronic states, and on the coarse mesh, in our DFT code, 2 runs (108 atoms): 20 to 43 s each on one H100.", "single points in PBEsol, RPBE, optB86b-vdW, in our DFT code, 2 runs (108 atoms): 9 to 20 s each on one H100.", "relaxations of a reference crystal or molecule in each functional, in our DFT code, 4 runs (1 to 2 atoms): 6 to 29 s each on 8 vCPUs (AMD EPYC, Intel Xeon).", "a search for single sites' forms with the learned potential PET-MAD-S 1.6, which only proposes structures (108 atoms): 99 s on 4 vCPUs (AMD EPYC).", "r²SCAN relaxations of one site, in our DFT code (108 atoms): 113 s on 8 vCPUs (Intel Xeon)."]}